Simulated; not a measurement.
{"formula": "C12H15NO6", "space_group": "P2_1", "property": "relaxed structure and formation energy", "method": {"name": "r²SCAN+rVV10", "program": "dft", "known_error": "On molecular and organic crystals with hydrogen in our tests, none with a Hubbard U, it put 14 formation energies 0.1 eV per atom below their measured enthalpies, and made volumes 5% too small, on average. Its competing phases and elements may have used any of our builds. Put on one zero, their energies agreed within 0.13 meV per atom in nine of ten, but about one magnetic run in fifty ended in another state."}, "notes": ["The hull is built from a list of measured and predicted phases of these elements, in the same method. Most of those were relaxed by a learned potential and then loosely by DFT, which in a few left the potential's cell as it was.", "The formation energy leaves out zero-point energy, which matters with so much hydrogen, and in our tests those of compounds rich in N–H bonds lay 0.06 to 0.19 eV per atom below their measured enthalpies.", "The cohesive energy is relative to free atoms, and not to free molecules.", "An organic compound can lie far above the hull and still keep, since its bonds change only over high barriers.", "The groups are judged by their atoms' distances, and leave out bonds to metals.", "A label such as C1 counts that element's sites, in the structure's order.", "The formation energy is relative to graphite, H₂ molecules, O₂ molecules and N₂ molecules.", "Our list of phases has no other structure of this formula, so none was compared.", "In a crystal of molecules, the gap in r²SCAN+rVV10 was typically 35 to 45% narrower than by G₀W₀ in our tests."], "structure": {"cell": {"a": 8.376, "b": 8.913, "c": 8.944, "beta": 114.55}, "sites": [["C", "2a", -0.0087, 0, 0.2712], ["C", "2a", 0.0116, 0.7425, 0.5875], ["C", "2a", 0.1076, 0.6112, 0.2604], ["C", "2a", 0.1084, 0.6125, 0.6832], ["C", "2a", 0.148, 0.3806, 0.1519], ["C", "2a", 0.1622, 0.2538, 0.464], ["C", "2a", 0.1646, 0.0125, 0.3207], ["C", "2a", 0.2694, 0.1396, 0.4239], ["C", "2a", 0.2852, 0.2612, 0.1689], ["C", "2a", 0.3855, 0.2102, 0.3472], ["C", "2a", 0.4161, 0.2735, 0.9709], ["C", "2a", 0.4328, 0.8258, 0.0639], ["H", "2a", -0.0054, 0.5634, 0.2737], ["H", "2a", 0.0819, 0.4051, 0.8006], ["H", "2a", 0.0634, 0.6782, 0.1484], ["H", "2a", 0.0881, 0.8262, 0.5581], ["H", "2a", 0.1865, 0.6778, 0.3676], ["H", "2a", 0.235, 0.3467, 0.5411], ["H", "2a", 0.2166, 0.168, 0.0891], ["H", "2a", 0.2386, 0.9284, 0.288], ["H", "2a", 0.3126, 0.0879, 0.7422], ["H", "2a", 0.3284, 0.8782, 0.9587], ["H", "2a", 0.38, 0.7302, 0.105], ["H", "2a", 0.4562, 0.3055, 0.4226], ["H", "2a", 0.4842, 0.9069, 0.1645], ["H", "2a", 0.4821, 0.1265, 0.3502], ["H", "2a", 0.5134, 0.3819, 0.1922], ["O", "2a", -0.0057, 0.3736, 0.0589], ["O", "2a", 0.2225, 0.4935, 0.2547], ["O", "2a", 0.2664, 0.5963, 0.72], ["O", "2a", 0.2974, 0.1929, 0.8725], ["O", "2a", 0.3149, 0.0061, 0.6644], ["O", "2a", 0.4025, 0.0809, 0.5758], ["N", "2a", 0.4114, 0.3197, 0.1113]], "relaxed_in": "r²SCAN+rVV10", "before_relaxation": {"source": "a measured one from the Crystallography Open Database", "space_group": "P2_1", "cell": {"a": 8.352, "b": 9.152, "c": 9.031, "beta": 112.95}, "sites": [["C", "2a", 0.0027, 0, 0.277], ["C", "2a", 0.0145, 0.737, 0.5898], ["C", "2a", 0.1044, 0.607, 0.2482], ["C", "2a", 0.1045, 0.6091, 0.6843], ["C", "2a", 0.1515, 0.3763, 0.1554], ["C", "2a", 0.1577, 0.2502, 0.4648], ["C", "2a", 0.1745, 0.0147, 0.33], ["C", "2a", 0.2725, 0.1416, 0.4287], ["C", "2a", 0.29, 0.2613, 0.1756], ["C", "2a", 0.3878, 0.2139, 0.3511], ["C", "2a", 0.4179, 0.277, 0.9745], ["C", "2a", 0.4345, 0.8323, 0.066], ["H", "2a", 0.0013, 0.5666, 0.26], ["H", "2a", 0.0516, 0.4177, 0.7869], ["H", "2a", 0.069, 0.659, 0.1455], ["H", "2a", 0.0806, 0.8118, 0.5672], ["H", "2a", 0.1633, 0.6749, 0.3367], ["H", "2a", 0.2106, 0.3324, 0.5297], ["H", "2a", 0.2329, 0.1735, 0.1105], ["H", "2a", 0.2386, 0.9406, 0.3039], ["H", "2a", 0.3084, 0.0703, 0.7377], ["H", "2a", 0.3468, 0.878, 0.9707], ["H", "2a", 0.3819, 0.7504, 0.1008], ["H", "2a", 0.4447, 0.3008, 0.4155], ["H", "2a", 0.4785, 0.9044, 0.1528], ["H", "2a", 0.4806, 0.1444, 0.356], ["H", "2a", 0.4932, 0.3833, 0.1735], ["O", "2a", 0.001, 0.3668, 0.0654], ["O", "2a", 0.2213, 0.4899, 0.2516], ["O", "2a", 0.2614, 0.5924, 0.7253], ["O", "2a", 0.3025, 0.1971, 0.8814], ["O", "2a", 0.3151, 0.0142, 0.6668], ["O", "2a", 0.4043, 0.089, 0.5777], ["N", "2a", 0.4161, 0.3189, 0.1152]]}}, "values": {"formation_energy_eV_per_atom": -0.306, "energy_above_hull_meV_per_atom": 304, "cohesive_energy_eV_per_atom": 4.7, "band_gap_eV": 2.92, "gap_is_direct": true, "least_direct_gap_eV": 2.92, "density_g_per_cm3": 1.47, "volume_Å3_per_atom": 8.93, "magnetic_order": "none", "covalent_groups_of_non_metals_per_formula_unit": {"C12H15NO6": 1}, "dimensions_of_bonding": 0, "is_polar": true, "nearest_neighbours_Å": {"H–O": 1.01, "H–N": 1.02, "C–H": 1.08, "C–O": 1.21, "O–O": 1.45}, "neighbours": {"C1, C2, C6 and C7": "1 H at 1.08 to 1.09 Å and 2 C at 1.33 to 1.50 Å (C–C–C 121 to 123°)", "C3": "3 H at 1.09 Å and 1 O at 1.44 Å", "C4": "1 O at 1.23 Å and 2 C at 1.47 Å", "C5": "2 O at 1.21 and 1.33 Å (125° apart) and 1 C at 1.53 Å", "C8": "1 O at 1.45 Å and 3 C (1 at 1.49, 1 at 1.50 and 1 at 1.54 Å)", "C9": "1 H at 1.09 Å, 1 N at 1.45 Å and 2 C at 1.53 Å", "C10": "2 H at 1.09 Å (108° apart) and 2 C at 1.53 and 1.54 Å (C–C–C 114°)", "C11": "1 O at 1.25 Å, 1 N at 1.34 Å and 1 C at 1.50 Å", "C12": "3 H at 1.09 Å and 1 C at 1.50 Å", "H1, H2, H3, H4, H5, H6, H7, H8, H10, H11, H12, H13 and H14": "1 C at 1.08 to 1.09 Å", "H9": "1 O at 1.01 Å, facing 1 O at 1.54 Å (O–H···O 171°)", "H15": "1 N at 1.02 Å, facing 1 O at 1.85 Å (N–H···O 176°)", "O1, O3 and O4": "1 C at 1.21 to 1.25 Å", "O2": "2 C at 1.33 and 1.44 Å (117° apart)", "O5": "1 H at 1.01 Å and 1 O at 1.45 Å", "O6": "1 O at 1.45 Å and 1 C at 1.45 Å (O–O–C 108°)", "N": "1 H at 1.02 Å and 2 C at 1.34 and 1.45 Å (C–N–C 122°)"}, "lowest_mixture_of_other_formulas": [{"formula": "H2O", "space_group": "R-3", "share_of_atoms": 0.441, "formation_energy_eV_per_atom": -1.067, "structure_is_from": "the Materials Project"}, {"formula": "C", "share_of_atoms": 0.353}, {"formula": "NH3·H2O", "space_group": "Pbca", "share_of_atoms": 0.206, "formation_energy_eV_per_atom": -0.675}], "energy_above_that_mixture_meV_per_atom": 304}, "measured": ["Measured at 100 K: a = 8.352 Å, b = 9.152 Å, c = 9.031 Å and β = 112.95° (Niederer et al., ACS Catalysis, 2020; COD 4518266). The relaxed volume is 4.5% smaller. In the measured cell, the relaxed fractional coordinates put every atom but H within 0.11 Å of its measured place, and every H within 0.28 Å. A measured place of H is often rough, above all where it was found with X-rays, which hardly see H and put it too near the atom that it is bonded to."], "notes_on_the_results": {"notes": ["DFT reaches this structure both by itself and after a learned potential has taken the relaxation's first steps. No distortion of lower symmetry was looked for, except any that an order of spins or orbitals brings, so the crystal may be unstable against one.", "The strongest bonds, judged by their lengths, form separate C₁₂H₁₅O₆N groups, and the shortest contact between those is H–O at 1.54 Å. Between atoms other than H it is O–O at 2.55 Å.", "No moments survive from a start with parallel spins.", "The band gap is direct, at the zone-boundary point k = (0, 0, 0.5). The conduction bands are as low at the zone-boundary point k = (0.5, 0, 0), to within 0.01 eV. Here k is in the reciprocal axes of the conventional cell."]}, "run_times": {"relaxation_and_ground_state": ["The learned potential PET-MAD, first guess at the structure, which DFT may not use (68 atoms): 26 s on 4 vCPUs (Intel Xeon).", "r²SCAN+rVV10 single point, 2 runs (68 atoms, 16 k-points, spin-polarised): 26 to 50 s each on 16 vCPUs (Intel Xeon).", "r²SCAN+rVV10 relaxation, 4 runs (68 atoms): from 18 s (72 k-points, 2 steps) to 54 s (16 k-points, 15 steps) on 16 vCPUs, summing to 2.3 min.", "r²SCAN+rVV10 single point with band energies, 2 runs (68 atoms, 16 k-points): 14 s (bands at 33 k-points) and 19 s (bands at 70 k-points) on 16 vCPUs (AMD EPYC).", "Together these used 68 vCPU-minutes."]}}